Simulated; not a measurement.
{"formula": "Sc5Ga3Al", "space_group": "P6_3/mcm", "property": "plasma frequency and Fermi velocity", "method": {"name": "r²SCAN", "program": "The DFT code and BoltzTraP2 26.3.1", "known_error": "In our tests on 28 metals, its plasma frequencies missed the measured ones by 13% in the median and were mostly too high, most of all in the magnets Fe and FeSn, at 1.7 and 2.6 times the measured."}, "notes": ["BoltzTraP2 interpolated the bands from 832 irreducible k-points. The sums over the Fermi surface are at 300 K, without spin–orbit coupling. The plasma frequency is Drude's, unscreened. All electrons are taken to have one mean free path λ, which isn't calculated. Correlations that make electrons heavier are left out.", "These are the figures of the magnetic order that is given, and can change much with that order."], "caution": "The crystal's structure or ground state is in some doubt; see the notes after the results.", "structure": {"cell": {"a": 8.274, "c": 5.98}, "sites": [["Sc", "4d", "1/3", "2/3", 0], ["Sc", "6g", 0.2907, 0, 0.25], ["Ga", "6g", 0.6307, 0, 0.25], ["Al", "2b", 0, 0, 0]], "relaxed_in": "r²SCAN", "starting_structure": "a calculated one from the Alexandria database"}, "values": {"plasma_frequency_eV": 1.98, "rms_fermi_velocity_1e5_m_per_s": 2.31, "resistivity_times_mean_free_path_1e-16_ohm_m2": 31.9, "lowest_plasma_frequency_eV": 1.71, "highest_plasma_frequency_eV": 2.43, "resistivity_times_mean_free_path_along_best_axis_1e-16_ohm_m2": 21.5, "resistivity_times_mean_free_path_along_worst_axis_1e-16_ohm_m2": 41.9, "spin_polarisation_of_current_percent": 3}, "ground_state": {"method": "r²SCAN", "program": "dft", "energy_above_hull_meV_per_atom": 57, "magnetic_order": "ferromagnetic", "kind_of_order_is_decided_in_this_method": false}, "notes_on_the_results": {"notes": ["The plasma frequency is 1.71 eV in the ab plane and 2.43 along c, with a root mean square of 1.98.", "The resistivity times λ is 41.9 × 10⁻¹⁶ Ω m² in the ab plane and 21.5 along c, with a harmonic mean of 31.9.", "The mean plasma frequency is 1.43 eV for the majority spin and 1.38 eV for the minority spin, which add in squares. In these sums the two spins have 0.32 and 0.23 states per eV and atom, with root-mean-square velocities of 2.19 and 2.47 × 10⁵ m/s. With one relaxation time, the current's spin polarisation is 3%, in favour of the majority spin.", "The remaining notes are on the crystal's structure and ground state.", "The magnetic order is undecided, since the lowest states are too close to rank with confidence. DFT often gives a metal weak moments that the real one lacks, so this one's may not be real."]}, "run_times": {"this_property": ["r²SCAN single point with band energies, 10 runs (18 atoms, 324 k-points, spin-polarised): from 33 s (bands at 35 k-points) to 84 s (bands at 320 k-points) on 16 vCPUs (AMD EPYC), summing to 9.8 min.", "BoltzTraP2, band interpolation and Boltzmann transport, 5 runs (18 atoms, 19 bands): from 4 s (35 irreducible k-points) to 11 s (832 irreducible k-points) on 4 vCPUs (Intel Xeon), summing to 28 s.", "Together these used 2.6 vCPU-hours."]}}